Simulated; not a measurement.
{"series": "Capture at the levels of Lu_Hf–v_O in monoclinic HfO₂", "what_changes": "the charge", "about": "These values are gathered from the members' own records, and the series may have further members that aren't given here. A pair of members is compared in the methods that have both. The methods disagree on it if two put it in opposite orders, each by more than any stated margin, and it's otherwise too close to tell if one is within that margin. Signs are counted likewise. A percentage is null where the mean size is within the margin. Agreement between methods doesn't show that they're right.", "quantities": [{"quantity": "the level above the valence band, in eV", "methods_and_checks": ["DFT, in supercells of 120 to 224 sites, with the screened hybrid HSE06, r²SCAN with 1/ε∞ of exact exchange (DD-r²SCAN), the middle-range hybrid HISS and plain r²SCAN. Each has its own band edges and its own curves, along the line between the two charges' minima. A small v is a vacancy. HSE06's levels passed their lab check, missing 55 measured ones, mostly in Si, Ge and GaN, by 0.13 eV on average (10% of the gap), while HISS's and r²SCAN's failed it. HSE06's differences within a host missed by 0.14 eV, nearly their own mean size, its only three in oxides were about 0.4 eV too shallow, and no gate oxide or silicon nitride was checked."], "members": [{"member": "(+1/0)", "note": "It lies on site 2 of O's 2 kinds (3 Hf at a mean 2.08 Å in the crystal). Its own record has further notes.", "HSE06": 3.97, "DD-r²SCAN": 4.38, "HISS": 4.58, "r²SCAN": 3.16}, {"member": "(0/-1)", "note": "It lies on site 2 of O's 2 kinds (3 Hf at a mean 2.08 Å in the crystal).", "HSE06": 4.54, "DD-r²SCAN": 5.05, "HISS": 5.19, "r²SCAN": 3.79}, {"member": "(-1/-2)", "note": "It lies on site 2 of O's 2 kinds (3 Hf at a mean 2.08 Å in the crystal). Its own record has further notes. It's outside the gap in r²SCAN.", "HSE06": 5.61, "DD-r²SCAN": 6.1, "HISS": 6.36, "r²SCAN": 4.74}], "agreement": {"margin": 0.03, "all methods": {"on_each_member's_sign": {"agree": 3, "disagree": 0}, "on_each_pair's_order": {"agree": 3, "disagree": 0}}, "DD-r²SCAN against HSE06": {"on_each_member's_sign": {"agree": 3, "disagree": 0}, "on_each_pair's_order": {"agree": 3, "disagree": 0}, "mean_difference": 0.47, "mean_absolute_difference_as_percent_of_the_mean_size": 10.0, "mean_absolute_difference_in_changes_between_members_as_percent_of_their_mean_size": 6.1}, "HISS against HSE06": {"on_each_member's_sign": {"agree": 3, "disagree": 0}, "on_each_pair's_order": {"agree": 3, "disagree": 0}, "mean_difference": 0.67, "mean_absolute_difference_as_percent_of_the_mean_size": 14.2, "mean_absolute_difference_in_changes_between_members_as_percent_of_their_mean_size": 8.5}, "r²SCAN against HSE06": {"on_each_member's_sign": {"agree": 3, "disagree": 0}, "on_each_pair's_order": {"agree": 3, "disagree": 0}, "mean_difference": -0.81, "mean_absolute_difference_as_percent_of_the_mean_size": 17.2, "mean_absolute_difference_in_changes_between_members_as_percent_of_their_mean_size": 7.3}}}, {"quantity": "the mean of the two charges' relaxation energies, in eV", "methods_and_checks": ["DFT, in supercells of 120 to 224 sites, with the screened hybrid HSE06, r²SCAN with 1/ε∞ of exact exchange (DD-r²SCAN), the middle-range hybrid HISS and plain r²SCAN. Each has its own band edges and its own curves, along the line between the two charges' minima. A small v is a vacancy. These missed their lab check: 20 in HSE06, mostly in GaN, were too large by 0.17 eV on average (53% of their mean), as an offset and not a factor, though changes within a host were good to 28%."], "members": [{"member": "(+1/0)", "note": "It lies on site 2 of O's 2 kinds (3 Hf at a mean 2.08 Å in the crystal). Its own record has further notes.", "HSE06": 1.31, "DD-r²SCAN": 1.36, "HISS": 1.4, "r²SCAN": 1.23}, {"member": "(0/-1)", "note": "It lies on site 2 of O's 2 kinds (3 Hf at a mean 2.08 Å in the crystal).", "HSE06": 0.96, "DD-r²SCAN": 0.98, "HISS": 1.02, "r²SCAN": 0.88}, {"member": "(-1/-2)", "note": "It lies on site 2 of O's 2 kinds (3 Hf at a mean 2.08 Å in the crystal). Its own record has further notes. HSE06's, DD-r²SCAN's, HISS's and r²SCAN's rest on an extended curve.", "HSE06": 0.76, "DD-r²SCAN": 0.82, "HISS": 0.84, "r²SCAN": 0.68}], "agreement": {"margin": 0.03, "all methods": {"on_each_member's_sign": {"agree": 3, "disagree": 0}, "on_each_pair's_order": {"agree": 3, "disagree": 0}}, "DD-r²SCAN against HSE06": {"on_each_member's_sign": {"agree": 3, "disagree": 0}, "on_each_pair's_order": {"agree": 3, "disagree": 0}, "mean_difference": 0.0433, "mean_absolute_difference_as_percent_of_the_mean_size": 4.3, "mean_absolute_difference_in_changes_between_members_as_percent_of_their_mean_size": 7.3}, "HISS against HSE06": {"on_each_member's_sign": {"agree": 3, "disagree": 0}, "on_each_pair's_order": {"agree": 3, "disagree": 0}, "mean_difference": 0.0767, "mean_absolute_difference_as_percent_of_the_mean_size": 7.6, "mean_absolute_difference_in_changes_between_members_as_percent_of_their_mean_size": 5.5}, "r²SCAN against HSE06": {"on_each_member's_sign": {"agree": 3, "disagree": 0}, "on_each_pair's_order": {"agree": 3, "disagree": 0}, "mean_difference": -0.08, "mean_absolute_difference_as_percent_of_the_mean_size": 7.9, "mean_absolute_difference_in_changes_between_members_as_percent_of_their_mean_size": 0.0}}}, {"quantity": "the classical barrier to capturing an electron, in eV, where the level is in the gap and the curves give one under 2.5", "methods_and_checks": ["DFT, in supercells of 120 to 224 sites, with the screened hybrid HSE06, r²SCAN with 1/ε∞ of exact exchange (DD-r²SCAN), the middle-range hybrid HISS and plain r²SCAN. Each has its own band edges and its own curves, along the line between the two charges' minima. A small v is a vacancy. These missed their lab check: half of 16 in HSE06 were 0.12 to 2.3 eV where the measured activation energy is under 0.09, so a high one doesn't show that the real capture is slow."], "members": [{"member": "(+1/0)", "note": "It lies on site 2 of O's 2 kinds (3 Hf at a mean 2.08 Å in the crystal). Its own record has further notes. HSE06's, DD-r²SCAN's, HISS's and r²SCAN's rest on an extended curve.", "HSE06": 0.04, "HISS": 0.06, "r²SCAN": 0.01}, {"member": "(0/-1)", "note": "It lies on site 2 of O's 2 kinds (3 Hf at a mean 2.08 Å in the crystal).", "HSE06": 0.02, "HISS": 0.04, "r²SCAN": 0.0}, {"member": "(-1/-2)", "note": "It lies on site 2 of O's 2 kinds (3 Hf at a mean 2.08 Å in the crystal). Its own record has further notes. DD-r²SCAN's rests on an extended curve.", "DD-r²SCAN": 0.03}]}, {"quantity": "the classical barrier to capturing a hole, in eV, where the level is in the gap and the curves give one under 2.5", "methods_and_checks": ["DFT, in supercells of 120 to 224 sites, with the screened hybrid HSE06, r²SCAN with 1/ε∞ of exact exchange (DD-r²SCAN), the middle-range hybrid HISS and plain r²SCAN. Each has its own band edges and its own curves, along the line between the two charges' minima. A small v is a vacancy. These missed their lab check: half of 16 in HSE06 were 0.12 to 2.3 eV where the measured activation energy is under 0.09, so a high one doesn't show that the real capture is slow."], "members": [{"member": "(+1/0)", "note": "It lies on site 2 of O's 2 kinds (3 Hf at a mean 2.08 Å in the crystal). Its own record has further notes."}, {"member": "(0/-1)", "note": "It lies on site 2 of O's 2 kinds (3 Hf at a mean 2.08 Å in the crystal). HSE06's is over 2.5."}, {"member": "(-1/-2)", "note": "It lies on site 2 of O's 2 kinds (3 Hf at a mean 2.08 Å in the crystal). Its own record has further notes. HSE06's is over 2.5."}]}]}